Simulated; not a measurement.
{"formula": "K2Mg(CO3)2", "space_group": "R-3m", "property": "the elastic constants, and the bulk, shear and Young's moduli", "method": {"name": "small strains, starting from the crystal as relaxed in LDA", "program": "our DFT code", "run_in": "LDA", "as_run": ["Our DFT code strained the relaxed crystal, in LDA."], "by_quantity": ["bulk modulus: LDA, Hill's mean"], "in_general": "The cell is strained slightly along each independent direction, its atoms are relaxed, and the elastic constants are read from the stresses, in the ground state's own method and magnetic order. The moduli are Hill's means for a dense polycrystal at 0 K. They say how a perfect crystal gives at first, and nothing of when it yields or breaks. Our DFT code, VASP or ABINIT gives the forces and stresses, and our own scripts fit the constants to them. Outside our DFT code they also relax the atoms, and they correct VASP's stress for its cutoff."}, "notes": ["Our DFT code strained the relaxed crystal, in LDA."], "caution": "Some of these results are doubtful; see the notes after them.", "values": {"bulk_modulus_in_GPa": 74, "shear_modulus_in_GPa": 27, "Young's_modulus_in_GPa": 73}, "structure": {"cell": {"a": 5.085, "c": 16.564}, "sites": [["K", "6c", 0, 0, 0.2102], ["Mg", "3a", 0, 0, 0], ["C", "6c", 0, 0, 0.4056], ["O", "18h", 0.1457, 0.8543, 0.5932]], "relaxed_in": "LDA", "starting_structure": "a calculated one from the Materials Project"}, "notes_on_the_results": {"notes": ["Elastic constants in GPa (atoms relaxed under strains of about 1%, x along a and y in the plane of a and b): C₁₁ = 201, C₁₂ = 64.2, C₁₃ = 39.8, C₃₃ = 72.2, C₄₄ = 8.0, C₁₄ = 0.1.", "A polycrystal, by Hill's mean: bulk modulus 74.2 GPa, shear modulus 27.5 GPa, Young's modulus 73.4 GPa, Poisson's ratio 0.34. The crystal is so anisotropic that the mean is only a rough guide, since Reuss's and Voigt's bounds put the shear modulus between 16.1 and 38.9 GPa."]}, "run_times": {"this_calculation": ["Our DFT code, LDA relaxation in a fixed cell for the elastic constants, 4 runs (11 atoms, 196 k-points): from 7 s (5 steps) to 19 s (6 steps) on 16 vCPUs, summing to 51 s.", "Our DFT code, LDA relaxation in a fixed cell for the elastic constants (11 atoms, 196 k-points, 1 step): 5 s on 4 vCPUs (AMD EPYC).", "Together these used 14 vCPU-minutes."]}}